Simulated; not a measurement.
{"material": "amorphous SiO₂/largely crystalline HfO₂ with an oxide layer of Nd", "family": "dipole layers between amorphous silica and largely crystalline hafnia", "design": {"dopant": "Nd", "codopant": null, "share": 50}, "added_cations_1e14_per_cm2": {"Nd": 7.26}, "method": "Learned potentials made this structure. NEP89 quenched the two films, and PET-MAD relaxed them, and then, with every mass set to 25 u, melted the middle of the stack at 5000 K, held it at 3200 K for 4.5 ps, cooled it to 1400 K in 9 ps and then to 100 K, and relaxed it. r²SCAN in our DFT code at 500 eV (PAW, Γ point, dipole correction) then relaxed it for up to 12 steps, towards 0.12 eV/Å. Atoms tagged 0 stayed where the potentials put them, and those tagged 2 moved as one body. The undoped stacks' and crystalline oxides' values were calculated beforehand in our DFT code, with the same PAW files. A threshold shift is the vacuum step of a blank, which is the same stack with a layer of HfO₂, less this stack's. The learned potential is poor for open 4f shells, so it melted La in place of Nd, and only the DFT relaxation tells the two apart. There Nd is trivalent, with its 4f electrons held in the core, so their levels are left out of the gap.", "check_against_measurements": "This method missed its check: for six elements, differences between mean shifts were 0.32 V off, where 0.25 was allowed and predicting no change gives 0.44. That supports a large change's direction, and not its size. The other quantities are unchecked. No measured shift was compared for Nd.", "limits": "There is no silicon channel, gate metal or fixed charge, and the layer was put at the interface by hand. The potentials have no explicit long-range electrostatics. PET-MAD's energies favour large dipoles more than r²SCAN's do, so it probably exaggerates differences between layers. The slab's free faces can set its gap. The melt's height is fixed by an assumed volume for each oxide, which the added thickness mostly repeats.", "note": "This is one small glass. Its step scatters from glass to glass by 0.6 to 1.2 V, depending on the layer, so only the mean of many is a prediction. A state's shares are as our DFT code divides it among the atoms, and another division would give other shares.", "caution": "Some of these results are doubtful; see the notes after them.", "zero_of_the_shifts": "The blank only adds HfO₂ to HfO₂, which should shift nothing, yet its vacuum step lies 0.26 ± 0.05 V from that of the stack with no layer, for an unknown cause. So the zero of these shifts is unsure by about that much, and those from the blank were mostly more negative than the measured ones.", "threshold_shift_of_all_cells_V": {"mean": -0.508, "standard_error": 0.069, "cells": 127, "mean_from_the_stack_with_no_layer": -0.242}, "r2SCAN": {"vacuum_step_hafnia_less_silica_eV": -1.135, "slab_gap_eV": 3.843, "highest_filled_state_shares": {"Si": 0.0, "O": 0.95, "Hf": 0.02, "Nd": 0.03}, "lowest_empty_state_shares": {"Si": 0.01, "O": 0.44, "Hf": 0.52, "Nd": 0.02}, "threshold_shift_V": -0.797, "largest_force_left_eV_per_angstrom": 0.054, "dopants": {"Nd": {"effective_coordination_number": 5.32, "oxygen_bond_angstrom": 2.387, "share_of_its_oxygens_on_Si": 0.4, "share_of_its_oxygens_on_Hf": 0.5}}, "Si_O_Si_bridges": 45, "oxygens_on_one_Si": 7, "O_O_bonds": 0}, "structure_from_the_learned_potentials": {"cell_angstrom": [10.5, 10.5, 29.0], "elements": "Si O O O O Si Si O O O Si O Si O O Si Si O Si Si O O O O O O O Si O O Si O O O O O O O Si O Si Si O O Si O Si O O O O Si O O O O Si O O O Si O O Si O O Si O O Si Si Si O Hf Hf O O O O O O O O Hf O Hf O O O O O Hf O Hf O Hf O O O O O Hf Hf O O Hf Hf O O O O O Hf Hf O O O O Hf Hf O O O O Hf Hf O O O O Hf Hf O O Hf Hf O Hf Hf O O O Hf O O O O O Nd O O Nd O Nd O O Nd O Nd Nd Nd O O Nd", "tags": "00000101101101110010101010110010110000110110010101101101111000011010010022122212111111222121212112212111221211122211112212211211122222211221221111111111111111111111", "positions_angstrom": [[2.89, 8.423, 5.64], [7.888, 6.806, 5.988], [8.286, 2.009, 6.966], [9.665, 8.575, 5.492], [4.387, 8.602, 5.065], [7.268, 1.698, 11.357], [6.776, 9.222, 8.521], [4.08, 3.561, 9.664], [1.072, 5.943, 12.011], [8.072, 8.752, 7.658], [0.682, 9.924, 11.982], [4.518, 1.315, 14.266], [1.938, 3.24, 6.707], [7.736, 10.422, 9.273], [9.857, 4.637, 10.359], [9.298, 6.01, 9.696], [1.843, 8.073, 8.181], [3.144, 2.26, 6.227], [6.659, 7.312, 10.938], [1.388, 6.0, 6.182], [1.656, 3.521, 11.014], [4.971, 0.527, 5.475], [1.292, 8.324, 11.942], [1.742, 9.541, 5.283], [8.69, 1.719, 10.61], [8.966, 5.626, 8.176], [7.98, 6.531, 10.459], [8.397, 3.94, 13.335], [0.643, 9.047, 7.64], [0.4, 2.81, 6.403], [9.301, 0.542, 9.642], [2.182, 4.626, 5.944], [4.58, 9.274, 13.061], [7.586, 2.682, 12.627], [7.006, 9.18, 5.23], [5.868, 2.868, 5.919], [1.496, 6.551, 7.713], [10.315, 5.756, 5.884], [1.405, 7.072, 10.716], [6.183, 8.252, 9.675], [8.16, 8.385, 6.063], [6.161, 9.549, 12.956], [6.021, 2.194, 10.428], [10.125, 0.452, 6.012], [8.85, 5.644, 6.553], [10.224, 10.119, 10.597], [0.329, 9.528, 6.102], [2.214, 8.164, 9.72], [4.987, 1.571, 7.978], [8.571, 3.538, 14.866], [10.455, 7.097, 9.919], [9.874, 1.693, 6.984], [2.072, 9.201, 15.311], [5.007, 6.226, 14.032], [2.157, 7.042, 5.204], [5.595, 6.184, 11.436], [5.623, 5.288, 12.841], [2.398, 5.729, 9.984], [6.944, 8.293, 12.213], [5.635, 9.435, 7.395], [4.702, 1.822, 6.386], [6.578, 3.609, 8.28], [3.113, 8.473, 7.257], [0.427, 4.509, 11.571], [1.948, 0.434, 11.984], [1.97, 3.516, 8.292], [2.523, 4.157, 9.695], [10.328, 1.296, 8.469], [8.047, 4.34, 6.089], [5.389, 2.78, 9.051], [7.188, 3.207, 6.811], [5.518, 9.542, 5.781], [3.582, 2.093, 22.108], [0.082, 0.622, 23.501], [1.841, 7.468, 18.708], [7.078, 2.092, 22.112], [5.327, 4.58, 23.878], [5.333, 7.021, 23.928], [5.259, 8.683, 20.245], [5.334, 9.829, 23.874], [7.126, 3.237, 18.414], [1.818, 6.046, 20.16], [8.864, 8.618, 16.268], [3.578, 10.143, 19.772], [3.375, 6.248, 18.127], [0.029, 4.875, 19.781], [0.079, 4.62, 21.921], [0.076, 7.344, 22.115], [0.087, 9.871, 21.916], [8.946, 8.687, 20.274], [1.835, 9.826, 23.872], [5.152, 7.44, 18.084], [3.579, 4.621, 21.922], [3.614, 4.968, 19.83], [0.08, 2.095, 22.114], [7.118, 4.7, 19.841], [1.827, 8.747, 20.293], [3.58, 7.341, 22.118], [8.828, 4.58, 23.876], [0.367, 6.182, 18.068], [7.084, 7.34, 22.109], [1.819, 2.32, 18.39], [9.074, 7.405, 17.912], [1.76, 3.513, 20.121], [1.834, 1.768, 23.924], [3.583, 0.622, 23.499], [5.24, 2.311, 18.5], [8.826, 7.024, 23.935], [5.247, 8.548, 16.365], [3.423, 8.821, 18.262], [8.689, 5.917, 19.478], [3.586, 9.866, 21.917], [7.08, 5.874, 23.505], [8.828, 3.21, 22.403], [5.293, 3.45, 20.303], [5.471, 5.924, 19.66], [3.488, 1.056, 18.159], [10.384, 3.572, 18.194], [7.079, 0.624, 23.503], [8.83, 8.46, 22.4], [5.708, 5.996, 16.823], [1.828, 4.576, 23.876], [8.834, 9.833, 23.868], [3.668, 3.638, 18.333], [8.908, 2.122, 18.339], [1.83, 8.457, 22.4], [8.639, 0.583, 19.587], [5.362, 2.342, 16.544], [0.238, 0.995, 18.089], [5.328, 1.773, 23.931], [5.329, 3.212, 22.403], [5.333, 8.458, 22.401], [1.824, 7.019, 23.93], [7.081, 9.87, 21.92], [0.075, 5.872, 23.506], [7.121, 9.612, 19.827], [8.897, 3.465, 20.306], [1.831, 3.21, 22.401], [3.577, 5.872, 23.508], [0.247, 8.767, 18.2], [8.828, 1.773, 23.93], [7.081, 4.618, 21.921], [0.104, 10.119, 19.748], [8.466, 1.28, 16.626], [6.875, 9.794, 14.38], [8.719, 6.075, 16.494], [2.115, 5.818, 15.22], [5.636, 0.547, 19.414], [3.917, 4.608, 16.008], [7.323, 5.184, 13.172], [4.891, 3.872, 12.845], [6.886, 1.688, 14.984], [1.865, 3.072, 16.492], [0.138, 4.704, 15.99], [10.322, 10.047, 13.353], [7.131, 8.164, 18.382], [10.3, 10.14, 15.683], [9.97, 4.065, 12.827], [6.988, 7.342, 15.276], [3.92, 10.364, 15.977], [2.783, 7.621, 13.833], [6.504, 0.433, 12.064], [1.836, 0.736, 20.008], [3.845, 1.605, 12.274]]}, "structure_after_r2SCAN": {"cell_angstrom": [10.5, 10.5, 29.0], "elements": "Si O O O O Si Si O O O Si O Si O O Si Si O Si Si O O O O O O O Si O O Si O O O O O O O Si O Si Si O O Si O Si O O O O Si O O O O Si O O O Si O O Si O O Si O O Si Si Si O Hf Hf O O O O O O O O Hf O Hf O O O O O Hf O Hf O Hf O O O O O Hf Hf O O Hf Hf O O O O O Hf Hf O O O O Hf Hf O O O O Hf Hf O O O O Hf Hf O O Hf Hf O Hf Hf O O O Hf O O O O O Nd O O Nd O Nd O O Nd O Nd Nd Nd O O Nd", "tags": "00000101101101110010101010110010110000110110010101101101111000011010010022122212111111222121212112212111221211122211112212211211122222211221221111111111111111111111", "positions_angstrom": [[2.89, 8.423, 5.64], [7.888, 6.806, 5.988], [8.286, 2.009, 6.966], [9.665, 8.575, 5.492], [4.387, 8.602, 5.065], [7.28, 1.564, 11.263], [6.776, 9.222, 8.521], [4.109, 3.56, 9.644], [1.109, 5.92, 11.98], [8.072, 8.752, 7.658], [0.75, 9.907, 11.874], [4.652, 1.109, 13.976], [1.938, 3.24, 6.707], [7.724, 10.424, 9.263], [9.94, 4.605, 10.304], [9.351, 5.982, 9.678], [1.843, 8.073, 8.181], [3.144, 2.26, 6.227], [6.68, 7.204, 10.862], [1.388, 6.0, 6.182], [1.725, 3.501, 11.003], [4.971, 0.527, 5.475], [1.326, 8.292, 11.909], [1.742, 9.541, 5.283], [8.722, 1.683, 10.564], [8.966, 5.626, 8.176], [8.04, 6.472, 10.451], [8.419, 3.809, 13.245], [0.643, 9.047, 7.64], [0.4, 2.81, 6.403], [9.329, 0.502, 9.608], [2.182, 4.626, 5.944], [4.56, 9.062, 12.897], [7.577, 2.573, 12.523], [7.006, 9.18, 5.23], [5.868, 2.868, 5.919], [1.496, 6.551, 7.713], [10.315, 5.756, 5.884], [1.428, 7.065, 10.687], [6.213, 8.201, 9.646], [8.16, 8.385, 6.063], [6.122, 9.403, 12.846], [6.002, 2.095, 10.389], [10.125, 0.452, 6.012], [8.85, 5.644, 6.553], [10.254, 10.043, 10.505], [0.329, 9.528, 6.102], [2.248, 8.156, 9.706], [4.987, 1.571, 7.978], [8.635, 3.308, 14.728], [10.486, 7.087, 9.89], [9.874, 1.693, 6.984], [2.201, 8.962, 15.044], [5.014, 6.084, 13.818], [2.157, 7.042, 5.204], [5.64, 6.012, 11.247], [5.639, 5.143, 12.661], [2.442, 5.728, 9.968], [6.943, 8.112, 12.193], [5.635, 9.435, 7.395], [4.702, 1.822, 6.386], [6.578, 3.609, 8.28], [3.113, 8.473, 7.257], [0.484, 4.477, 11.534], [2.003, 0.409, 11.775], [1.97, 3.516, 8.292], [2.557, 4.155, 9.68], [10.328, 1.296, 8.469], [8.047, 4.34, 6.089], [5.401, 2.768, 9.039], [7.188, 3.207, 6.811], [5.518, 9.542, 5.781], [3.802, 1.756, 21.618], [0.301, 0.286, 23.012], [2.043, 7.143, 18.22], [7.297, 1.756, 21.623], [5.546, 4.243, 23.388], [5.552, 6.684, 23.439], [5.483, 8.367, 19.772], [5.553, 9.493, 23.385], [7.347, 2.896, 17.986], [2.018, 5.729, 19.685], [9.0, 8.333, 15.842], [3.814, 9.816, 19.274], [3.579, 5.903, 17.655], [0.23, 4.55, 19.304], [0.298, 4.284, 21.431], [0.296, 7.007, 21.626], [0.306, 9.535, 21.427], [9.169, 8.346, 19.78], [2.054, 9.49, 23.382], [5.357, 7.087, 17.66], [3.798, 4.284, 21.433], [3.8, 4.639, 19.368], [0.299, 1.758, 21.625], [7.318, 4.39, 19.358], [2.023, 8.41, 19.812], [3.799, 7.005, 21.629], [9.047, 4.243, 23.387], [0.56, 5.851, 17.601], [7.304, 7.003, 21.62], [2.042, 2.013, 17.886], [9.276, 7.103, 17.438], [1.967, 3.186, 19.645], [2.053, 1.432, 23.435], [3.802, 0.286, 23.01], [5.442, 2.015, 18.022], [9.045, 6.688, 23.446], [5.335, 8.112, 15.936], [3.622, 8.487, 17.817], [8.891, 5.583, 19.005], [3.805, 9.53, 21.428], [7.3, 5.537, 23.015], [9.048, 2.873, 21.914], [5.496, 3.096, 19.821], [5.654, 5.586, 19.258], [3.718, 0.73, 17.63], [10.594, 3.247, 17.72], [7.298, 0.288, 23.014], [9.049, 8.123, 21.911], [5.978, 5.629, 16.462], [2.047, 4.24, 23.387], [9.053, 9.496, 23.379], [3.851, 3.317, 17.875], [9.112, 1.807, 17.922], [2.049, 8.121, 21.911], [8.877, 0.254, 19.156], [5.566, 2.294, 16.103], [0.45, 0.675, 17.626], [5.547, 1.436, 23.441], [5.548, 2.876, 21.913], [5.552, 8.121, 21.912], [2.043, 6.682, 23.441], [7.3, 9.533, 21.43], [0.294, 5.536, 23.017], [7.345, 9.288, 19.338], [9.12, 3.138, 19.831], [2.05, 2.874, 21.911], [3.796, 5.535, 23.018], [0.454, 8.456, 17.713], [9.047, 1.436, 23.44], [7.3, 4.281, 21.432], [0.334, 9.79, 19.282], [8.636, 0.919, 16.247], [6.784, 9.635, 14.29], [8.924, 5.81, 16.01], [2.22, 5.534, 14.899], [5.879, 0.196, 18.837], [4.1, 4.334, 15.636], [7.332, 5.05, 13.07], [4.88, 3.747, 12.684], [7.05, 1.447, 14.693], [2.069, 2.77, 16.022], [0.314, 4.414, 15.604], [10.366, 10.118, 13.202], [7.329, 7.827, 17.908], [10.486, 9.888, 15.47], [10.003, 4.022, 12.769], [7.149, 7.08, 14.931], [4.14, 9.993, 15.53], [2.847, 7.344, 13.63], [6.573, 0.262, 11.945], [2.079, 0.404, 19.509], [3.875, 1.587, 12.083]]}, "notes_on_the_results": {"known_limit": "Where our DFT code holds a lanthanide's 4f shell in the core, it uses pslibrary's PAW files with an added f projector. That projector was set by agreement with VASP, so a repeat in VASP isn't wholly independent. "}, "run_times": ["melt and quench of 2 cells with the learned potential PET-MAD, 64 runs (164 atoms): 2,869 to 5,592 s each on 4 vCPUs (AMD EPYC, Intel Xeon).", "r²SCAN relaxation in our DFT code, 127 runs (164 atoms): 146 to 1,504 s each on 16 vCPUs (AMD EPYC, Intel Xeon).", "HSE06 single point in our DFT code, 4 runs (164 atoms): 504 to 680 s each on 16 vCPUs (AMD EPYC, Intel Xeon)."]}